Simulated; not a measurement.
{"formula": "Sc3Mg2Pd4", "space_group": "P-3m1", "property": "relaxed structure and formation energy", "method": {"name": "r²SCAN", "program": "dft", "known_error": "On alloys and other crystals with few anions or none in our tests, it missed measured formation enthalpies by 0.05 eV per atom and volumes by 1.5% on average. Its competing phases and elements may have used any of our builds. Put on one zero, their energies agreed within 0.13 meV per atom in nine of ten, but about one magnetic run in fifty ended in another state."}, "notes": ["A learned potential took the relaxation's first steps, and DFT finished it. No distortion of lower symmetry was looked for, except any that an order of spins or orbitals brings, so the crystal may be unstable against one.", "The hull is built from a list of measured and predicted phases of these elements, in the same method. Most of those were relaxed by a learned potential and then loosely by DFT, which in a few left the potential's cell as it was.", "In our tests the cohesive energies of 22 transition metals missed by 0.4 eV per atom on average, and a compound carries its elements' errors in proportion.", "The states at the Fermi level are averaged over about 0.1 eV.", "A label such as Sc1 counts that element's sites, in the structure's order.", "The formation energy is relative to hcp Sc (ferromagnetic in r²SCAN, unlike the real metal; the moments lower that metal by about 40 meV per Sc atom), hcp Mg and fcc Pd (ferromagnetic in r²SCAN, unlike the real metal; the moments lower that metal by about 10 meV per Pd atom).", "Our list of phases has no other structure of this formula, so none was compared."], "structure": {"cell": {"a": 4.577, "c": 8.794}, "sites": [["Sc", "1a", 0, 0, 0], ["Sc", "2d", "1/3", "2/3", 0.4078], ["Mg", "2d", "1/3", "2/3", 0.789], ["Pd", "2c", 0, 0, 0.3331], ["Pd", "2d", "1/3", "2/3", 0.1007]], "relaxed_in": "r²SCAN", "before_relaxation": {"source": "a calculated one from the Alexandria database", "space_group": "P-3m1", "cell": {"a": 4.6, "c": 8.844}, "sites": [["Sc", "1a", 0, 0, 0], ["Sc", "2d", "1/3", "2/3", 0.4094], ["Mg", "2d", "1/3", "2/3", 0.7883], ["Pd", "2c", 0, 0, 0.3339], ["Pd", "2d", "1/3", "2/3", 0.1013]]}}, "values": {"formation_energy_eV_per_atom": -0.714, "energy_above_hull_meV_per_atom": 71, "cohesive_energy_eV_per_atom": 4.26, "band_gap_eV": 0.0, "states_at_fermi_level_per_eV_per_atom": 0.78, "unenhanced_sommerfeld_coefficient_mJ_per_K2_per_mol_of_atoms": 1.83, "density_g_per_cm3": 6.34, "volume_Å3_per_atom": 17.73, "magnetic_order": "none", "dimensions_of_bonding": 3, "is_polar": false, "nearest_neighbours_Å": {"Sc–Pd": 2.7, "Mg–Pd": 2.74}, "neighbours": {"Sc1": "8 Pd (6 at 2.79 and 2 at 2.93 Å) and 6 Mg at 3.23 Å", "Sc2": "4 Pd (1 at 2.70 and 3 at 2.72 Å), 3 Sc at 3.10 Å and 4 Mg (3 at 3.16 and 1 at 3.35 Å)", "Mg": "7 Pd (1 at 2.74, 3 at 2.81 and 3 at 2.85 Å) and 7 Sc (3 at 3.16, 3 at 3.23 and 1 at 3.35 Å)", "Pd1": "4 Sc (3 at 2.72 and 1 at 2.93 Å), 3 Mg at 2.85 Å and 1 Pd at 2.94 Å", "Pd2": "4 Sc (1 at 2.70 and 3 at 2.79 Å), 4 Mg (1 at 2.74 and 3 at 2.81 Å) and 3 Pd at 3.18 Å"}, "lowest_mixture_of_other_formulas": [{"formula": "Sc3MgPd4", "space_group": "R-3m", "share_of_atoms": 0.444, "formation_energy_eV_per_atom": -0.871, "structure_is_by_analogy": true}, {"formula": "ScMg3Pd2", "space_group": "Fd-3m", "share_of_atoms": 0.333, "formation_energy_eV_per_atom": -0.587, "structure_is_by_analogy": true}, {"formula": "ScPd", "space_group": "Pm-3m", "share_of_atoms": 0.222, "formation_energy_eV_per_atom": -0.908, "structure_is_from": "the Materials Project"}], "energy_above_that_mixture_meV_per_atom": 71}, "notes_on_the_results": {"notes": ["No lower state came from starting with parallel or opposed spins."]}, "run_times": {"relaxation_and_ground_state": ["The learned potential PET-MAD, first guess at the structure, which DFT may not use (9 atoms): 11 s on 4 vCPUs (AMD EPYC).", "r²SCAN single point, 16 runs (9 atoms): from 6 s (243 k-points, light settings) to 18 s (243 k-points, spin-polarised, light settings) on 4 vCPUs (AMD EPYC), summing to 3.2 min.", "r²SCAN single point, 4 runs (18 atoms, 128 k-points, spin-polarised, light settings): 8 to 21 s each on 16 vCPUs (AMD EPYC), summing to 58 s.", "r²SCAN relaxation (9 atoms, 288 k-points, 6 steps): 10 s on 16 vCPUs (AMD EPYC).", "r²SCAN single point with band energies (9 atoms, 375 k-points, bands at 178 k-points): 10 s on 16 vCPUs (AMD EPYC).", "Together these used 34 vCPU-minutes."]}}